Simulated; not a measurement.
{"formula": "NaFeF3", "space_group": "Pnma", "property": "effective masses", "method": {"name": "r²SCAN+U without spin–orbit coupling or phonons, as the bare bands' conductivity masses, averaged over each edge's carriers at 300 K", "program": "The DFT code and BoltzTraP2 26.3.1"}, "notes": ["A carrier's mass is the harmonic mean over directions.", "The distance to the next band is the least at one k-point, among the states within 0.1 eV of the edge.", "The moments are held in their order, which a real crystal may have lost at 300 K. Another order, even of nearly the same energy, can halve or double a heavy mass.", "Values are capped at 50 mₑ. A heavier mass is only rough, and the interpolation's noise can make it far too light.", "These masses can depend strongly on the U, and with the same U two codes differed by a quarter in one of our tests. Real carriers in such a crystal may hop as small polarons, which are left out.", "The remaining notes are on the crystal's structure and ground state.", "In our tests on five chlorides and bromides, the gap in r²SCAN with a U was up to 1.5 eV too narrow. We have tested no fluoride, whose gap may be several eV too narrow.", "r²SCAN+U can choose the wrong magnetic order, or give one to a crystal that really has none."], "caution": "Some of these results are doubtful; see the notes after them.", "structure": {"cell": {"a": 5.639, "b": 7.923, "c": 5.427}, "sites": [["Na", "4c", 0.0581, 0.25, 0.4831], ["Fe", "4a", 0, 0, 0], ["F", "4c", 0.4443, 0.25, 0.6193], ["F", "8d", 0.2069, 0.5636, 0.6868]], "relaxed_in": "r²SCAN+U (U = 2.5 eV on Fe)", "starting_structure": "a calculated one from the Materials Project"}, "values": {"electron_mass_mₑ": 0.56, "electron_masses_by_direction_mₑ": {"along b": 0.54, "along c": 0.55, "along a": 0.58}, "electron_density_of_states_mass_mₑ": 0.55, "effective_density_of_conduction_states_at_300_K_per_cm3": 1e+19, "conduction_bottom_at": "Γ", "distance_to_the_next_conduction_band_of_its_spin_eV": 0.49, "hole_mass_mₑ": "over 50", "hole_masses_by_direction_mₑ": {"along b": 42, "along c": "over 50", "along a": "over 50"}, "hole_density_of_states_mass_mₑ": 26, "effective_density_of_valence_states_at_300_K_per_cm3": 3.4e+21, "valence_top_at": "Γ", "distance_to_the_next_valence_band_of_its_spin_eV": 0.0}, "ground_state": {"method": "r²SCAN+U", "program": "dft", "energy_above_hull_meV_per_atom": 0, "magnetic_order": "antiferromagnetic"}, "notes_on_the_results": {"notes": ["Holes, whose edge lies at Γ: 42.3 mₑ along b, 110 along c and 120 along a, with a harmonic mean of 74. Their density-of-states mass, with all bands and valleys, is 26.2 mₑ. At the edge's own wavevector, the next band of its spin lies 0.05 eV lower. Among the states within 0.1 eV of the edge, that vertical distance falls to zero."], "on_the_method": {"known_error": "We have no test on magnets or on bands as narrow as its holes', whose masses depend strongly on the functional and the U, and whose real carriers often hop as small polarons."}}, "run_times": {"this_property": ["r²SCAN+U single point with band energies, 5 runs (20 atoms, 150 k-points, spin-polarised): from 19 s (bands at 67 k-points) to 57 s (bands at 320 k-points) on 16 vCPUs (AMD EPYC), summing to 2.7 min.", "BoltzTraP2, band interpolation and Boltzmann transport (20 atoms, 6 bands, 265 irreducible k-points): 5 s on 4 vCPUs (Intel Xeon).", "Together these used 43 vCPU-minutes."]}}